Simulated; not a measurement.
{"formula": "BiSb7Te12", "space_group": "C2/m", "property": "effective masses", "method": {"name": "r²SCAN+rVV10 without spin–orbit coupling or phonons, as the bare bands' conductivity masses, averaged over each edge's carriers at 300 K", "program": "The DFT code and BoltzTraP2 26.3.1", "known_error": "In our tests on two lead chalcogenides, of whose gaps spin–orbit coupling takes much, masses without it were about four times the measured ones or more."}, "notes": ["The layers lie in the ab plane.", "A carrier's mass is the harmonic mean over directions.", "The distance to the next band is the least at one k-point, among the states within 0.1 eV of the edge.", "The calculated cell is nearly 8 copies of a smaller one. That folds the bands, so the next band can be the same one, brought from another wavevector.", "The remaining notes are on the crystal's structure and ground state.", "The ground state's band edges weren't searched for again with spin–orbit coupling, so its gap with that may be too wide. The ground state's two gaps alone don't show whether spin–orbit coupling has inverted the bands.", "Without spin–orbit coupling, the gap in r²SCAN+rVV10 of a compound of Pb, Bi or Po can be far wider than the real one, as it is in PbTe and Bi₂Te₃.", "With spin–orbit coupling a gap in r²SCAN+rVV10 is usually too narrow, unless the bands are inverted, so it needn't be nearer the real one than the gap without."], "caution": "Some of these results are doubtful; see the notes after them.", "values": {"electron_mass_mₑ": 0.17, "electron_masses_by_direction_mₑ": {"at 2° from a": 0.13, "along b": 0.14, "at 2° from the normal to the ab plane": 0.37}, "electron_mass_within_layers_mₑ": 0.13, "electron_density_of_states_mass_mₑ": 0.37, "effective_density_of_conduction_states_at_300_K_per_cm3": 5.7e+18, "distance_to_the_next_conduction_band_eV": 0.09, "hole_mass_mₑ": 0.13, "hole_masses_by_direction_mₑ": {"along a": 0.099, "along b": 0.1, "normal to the ab plane": 0.27}, "hole_mass_within_layers_mₑ": 0.1, "hole_density_of_states_mass_mₑ": 0.12, "effective_density_of_valence_states_at_300_K_per_cm3": 1e+18, "distance_to_the_next_valence_band_eV": 0.47}, "structure": {"cell": {"a": 14.898, "b": 17.192, "c": 11.474, "beta": 115.62}, "sites": [["Bi", "4i", 0.1035, 0, 0.8066], ["Sb", "4i", 0.3949, 0, 0.1879], ["Sb", "8j", 0.1004, 0.2498, 0.8055], ["Sb", "8j", 0.146, 0.375, 0.1919], ["Sb", "8j", 0.1477, 0.1257, 0.1908], ["Te", "2a", 0, 0, 0], ["Te", "2b", 0, 0.5, 0], ["Te", "4g", 0, 0.2499, 0], ["Te", "4i", 0.2198, 0, 0.6411], ["Te", "4i", 0.2852, 0, 0.3531], ["Te", "8j", 0.0341, 0.3754, 0.3547], ["Te", "8j", 0.0393, 0.1284, 0.3591], ["Te", "8j", 0.215, 0.2503, 0.6455], ["Te", "8j", 0.2491, 0.3741, -0.0004]], "relaxed_in": "r²SCAN+rVV10", "starting_structure": "an ordered model of a disordered alloy, made by putting other elements into a structure from the Materials Project or the Crystallography Open Database and relaxing it with the learned potential PET-OMat"}, "ground_state": {"method": "r²SCAN+rVV10", "program": "dft", "energy_above_hull_meV_per_atom": 0, "magnetic_order": "none"}, "notes_on_the_results": {"notes": ["Spin–orbit coupling, which is left out, takes much of r²SCAN's gap, so the real masses may be far from these, and even several times lighter."]}, "run_times": {"this_property": ["r²SCAN+rVV10 single point with band energies, 6 runs (40 atoms, 3×3×3 k-mesh): from 38 s (bands at 14 k-points) to 6.1 min (bands at 320 k-points) on 16 vCPUs (AMD EPYC), summing to 22 min.", "BoltzTraP2, band interpolation and Boltzmann transport (40 atoms, 11 bands, 626 irreducible k-points): 6 s on 4 vCPUs (Intel Xeon).", "Together these used 5.9 vCPU-hours."]}}